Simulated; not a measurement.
{"formula": "Na2CdGe2S6", "space_group": "Cc", "property": "relaxed structure and ground state", "method": {"name": "LDA", "program": "dft", "in_general": "The crystal is relaxed with density functional theory in a plane-wave PAW code, using LDA, the local density approximation, with spin. DFT starts from a learned potential's guess (PET-MAD or PET-OMat) where that lies near the starting structure, and from the starting structure too where the guess goes far. A few collinear magnetic orders are tried wherever a moment survives, and the relaxation keeps the starting symmetry unless such an order lowers it. All this is at 0 K, for perfectly ordered crystals, without zero-point energy, spin–orbit coupling, a Hubbard U or long-range dispersion forces.", "caveats": ["Its PAW files were made for PBE, and in tests two programs' LDA formation energies typically differed by 0.01 eV per atom, and by 0.02 in oxides."]}, "structure": {"cell": {"a": 7.11, "b": 12.466, "c": 11.361, "beta": 98.54}, "sites": [["Na", "4a", 0, 0.0062, 0], ["Na", "4a", 0.1098, 0.3012, 0.6348], ["Cd", "4a", 0.1707, 0.2507, 0.2928], ["Ge", "4a", 0.0505, 0.6399, 0.5125], ["Ge", "4a", 0.3585, 0.0235, 0.7649], ["S", "4a", 0.0907, 0.0574, 0.2745], ["S", "4a", 0.1256, 0.4326, 0.8448], ["S", "4a", 0.3161, 0.3446, 0.1338], ["S", "4a", 0.346, 0.1883, 0.8201], ["S", "4a", 0.3775, 0.2847, 0.4863], ["S", "4a", 0.3915, -0.0019, 0.5722]], "relaxed_in": "LDA", "starting_structure": "a measured one from the Crystallography Open Database", "before_relaxation": {"space_group": "Cc", "cell": {"a": 7.312, "b": 12.672, "c": 11.528, "beta": 98.87}, "sites": [["Na", "4a", 0, 0.0115, 0], ["Na", "4a", 0.1003, 0.3, 0.6318], ["Cd", "4a", 0.1667, 0.2487, 0.2923], ["Ge", "4a", 0.0409, 0.6372, 0.5148], ["Ge", "4a", 0.3569, 0.0246, 0.7662], ["S", "4a", 0.0958, 0.0547, 0.2756], ["S", "4a", 0.1126, 0.4341, 0.8487], ["S", "4a", 0.3017, 0.3436, 0.1314], ["S", "4a", 0.3496, 0.1869, 0.8219], ["S", "4a", 0.3713, 0.2794, 0.4874], ["S", "4a", 0.3872, 0.0006, 0.5772]]}}, "values": {"volume_Å3_per_atom": 22.63, "density_g_per_cm3": 3.31, "formation_energy_eV_per_atom": -0.689, "band_gap_eV": 2.16, "least_direct_gap_eV": 2.16, "magnetic_order": "none"}, "measured": ["Measured at an unlisted temperature: a = 7.312 Å, b = 12.672 Å, c = 11.528 Å and β = 98.87° (Li et al., Dalton Transactions, 2017; COD 7041835). The relaxed volume is 5.7% smaller. In the measured cell, the relaxed fractional coordinates put every atom within 0.09 Å of its measured place."], "notes_on_the_results": {"notes": ["Relaxed Na₂CdGe₂S₆: space group Cc, 22 atoms in the primitive cell, 22.63 Å³ per atom, 3.31 g/cm³", "Neighbours: Na1 has 6 S at 2.75 to 3.15 Å. Na2 has 5 S at 2.73 to 2.93 Å. Cd has 4 S (1 at 2.48, 2 at 2.49 and 1 at 2.50 Å) [CdS₄ tetrahedron, angles 96 to 121°]. Ge1 and Ge2 have 4 S at 2.15 to 2.28 Å [GeS₄ tetrahedron, angles 97 to 116°]. S1 and S3 have 1 Ge at 2.17 Å, 1 Cd at 2.48 to 2.50 Å and 2 Na at 2.77 to 3.15 Å. S2 and S6 have 2 Ge at 2.24 to 2.28 Å (104 to 108° apart) and 2 Na at 2.78 to 3.11 Å. S4 has 1 Ge at 2.15 Å, 1 Cd at 2.49 Å (Ge–S–Cd 100°) and 1 Na at 2.86 Å. S5 has 1 Ge at 2.18 Å, 1 Cd at 2.49 Å and 2 Na at 2.73 and 2.75 Å. The shortest Cd–Ge distance is 3.45 Å, Ge–Ge 3.58 Å, Na–Ge 3.66 Å and Na–Cd 3.88 Å.", "Formation energy: −0.689 eV per atom, from bcc Na (space group Im-3m), hcp Cd (space group P6_3/mmc), Ge (space group Fd-3m) and orthorhombic S₈ (space group Fddd).", "Magnetism: no moments survive from a start with parallel spins.", "Band gap (LDA): 2.16 eV, direct, at Γ."]}, "run_times": {"this_calculation": ["The learned potential PET-MAD, first guess at the structure, which DFT may not use (22 atoms): 12 s on 4 vCPUs (AMD EPYC).", "LDA single point, 2 runs (22 atoms): 17 s (24 k-points, spin-polarised) and 1.7 min (81 k-points) on 4 vCPUs.", "LDA relaxation (22 atoms, 24 k-points, 7 steps): 25 s on 16 vCPUs (Intel Xeon).", "LDA single point with band energies (22 atoms, 24 k-points, bands at 67 k-points): 29 s on 16 vCPUs (Intel Xeon).", "LDA single point with band energies (22 atoms, 24 k-points, bands at 5 k-points): 29 s on 4 vCPUs (Intel Xeon).", "Together these used 25 vCPU-minutes."]}}